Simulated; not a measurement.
{"formula": "CH6N8O5", "space_group": "P2_1/m", "property": "effective masses", "method": {"name": "r²SCAN+rVV10 without spin–orbit coupling or phonons, as the bare bands' conductivity masses, averaged over each edge's carriers at 300 K", "program": "The DFT code and BoltzTraP2 26.3.1"}, "notes": ["A carrier's mass is the harmonic mean over directions.", "The distance to the next band is the least at one k-point, among the states within 0.1 eV of the edge.", "A density-of-states mass gives the effective density of states at 300 K, and can lie under the conductivity mass where a band isn't parabolic.", "Values are capped at 50 mₑ. A heavier mass is only rough, and the interpolation's noise can make it far too light.", "Coordinates of k are in the reciprocal axes of the conventional cell.", "The remaining notes are on the crystal's structure and ground state.", "In a crystal of molecules, the gap in r²SCAN+rVV10 was typically 35 to 45% narrower than by G₀W₀ in our tests."], "caution": "Some of these results are doubtful; see the notes after them.", "values": {"electron_mass_mₑ": 27, "electron_masses_by_direction_mₑ": {"along b": 18, "along a": 18, "normal to the ab plane": "over 50"}, "electron_density_of_states_mass_mₑ": 24, "effective_density_of_conduction_states_at_300_K_per_cm3": 2.9e+21, "conduction_bottom_at": "zone-boundary point k = (0, 0, 0.5)", "distance_to_the_next_conduction_band_eV": 0.0, "hole_mass_mₑ": 24, "hole_masses_by_direction_mₑ": {"along b": 11, "at 14° from [101]": 45, "at 5° from [10−1]": "over 50"}, "hole_density_of_states_mass_mₑ": 14, "effective_density_of_valence_states_at_300_K_per_cm3": 1.3e+21, "valence_top_at": "zone-boundary point k = (0, 0, 0.5)", "distance_to_the_next_valence_band_eV": 0.0}, "structure": {"cell": {"a": 7.184, "b": 5.739, "c": 9.818, "beta": 110.46}, "sites": [["C", "2e", 0.094, 0.25, 0.1512], ["H", "2e", 0.034, 0.25, 0.7571], ["H", "2e", 0.2034, 0.25, 0.3713], ["H", "2e", 0.2539, 0.25, 0.0203], ["H", "2e", 0.2512, 0.25, 0.7635], ["H", "2e", 0.3965, 0.25, 0.2086], ["H", "2e", 0.9446, 0.25, 0.2943], ["O", "2e", 0.1698, 0.25, 0.8242], ["O", "2e", 0.3687, 0.25, 0.6057], ["O", "2e", 0.6893, 0.25, 0.7138], ["O", "2e", 0.6927, 0.25, 0.3113], ["O", "2e", 0.8822, 0.25, 0.5377], ["N", "2e", 0.0792, 0.25, 0.2809], ["N", "2e", 0.2626, 0.25, 0.1267], ["N", "2e", 0.5387, 0.25, 0.4637], ["N", "2e", 0.5414, 0.25, 0.6042], ["N", "2e", 0.5977, 0.25, 0.0094], ["N", "2e", 0.7173, 0.25, 0.4437], ["N", "2e", 0.7613, 0.25, 0.0291], ["N", "2e", 0.9306, 0.25, 0.0241]], "relaxed_in": "r²SCAN+rVV10", "starting_structure": "a measured one from the Crystallography Open Database"}, "ground_state": {"method": "r²SCAN+rVV10", "program": "dft", "energy_above_hull_meV_per_atom": 498, "magnetic_order": "none"}, "notes_on_the_results": {"notes": ["Electrons, whose edge lies at the zone-boundary point k = (0, 0, 0.5): 17.6 mₑ along b, 18.3 along a and 690 normal to the ab plane, with a harmonic mean of 26.6. Their density-of-states mass, with all bands and valleys, is 23.5 mₑ. At the edge's own wavevector, the next band lies 0.21 eV higher. Among the states within 0.1 eV of the edge, that vertical distance falls to zero.", "Holes, whose edge lies at the zone-boundary point k = (0, 0, 0.5): 11.2 mₑ along b, 45.3 at 14° from [101] and 87 at 5° from [10−1], with a harmonic mean of 24.5. Their density-of-states mass, with all bands and valleys, is 13.9 mₑ. At the edge's own wavevector, the next band lies 0.15 eV lower. Among the states within 0.1 eV of the edge, that vertical distance falls to zero.", "HSE06 puts the conduction bottom at Γ, so the electrons' masses may differ from these.", "HSE06 puts the valence top at Γ, so the holes' masses may differ from these."], "on_the_method": {"known_error": "We have no test on crystals of molecules or on bands as narrow as its electrons' and holes', whose masses depend strongly on the functional, and whose real carriers often hop as small polarons."}}, "run_times": {"this_property": ["r²SCAN+rVV10 single point with band energies, 6 runs (40 atoms, 24 k-points): from 6 s (bands at 48 k-points) to 27 s (bands at 320 k-points) on 16 vCPUs (AMD EPYC), summing to 91 s.", "BoltzTraP2, band interpolation and Boltzmann transport (40 atoms, 11 bands, 270 irreducible k-points): 5 s on 4 vCPUs (AMD EPYC).", "Together these used 25 vCPU-minutes."]}}